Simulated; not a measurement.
{"formula": "C10H7Br2NO3S", "space_group": "P-1", "property": "effective masses", "method": {"name": "r²SCAN+rVV10 without spin–orbit coupling or phonons, as the bare bands' conductivity masses, averaged over each edge's carriers at 300 K", "program": "The DFT code and BoltzTraP2 26.3.1"}, "notes": ["A carrier's mass is the harmonic mean over directions.", "The distance to the next band is the least at one k-point, among the states within 0.1 eV of the edge.", "Values are capped at 50 mₑ. A heavier mass is only rough, and the interpolation's noise can make it far too light.", "Coordinates of k are in the reciprocal axes of the conventional cell.", "The remaining notes are on the crystal's structure and ground state.", "In a crystal of molecules, the gap in r²SCAN+rVV10 was typically 35 to 45% narrower than by G₀W₀ in our tests."], "caution": "Some of these results are doubtful; see the notes after them.", "values": {"electron_mass_mₑ": 6.5, "electron_masses_by_direction_mₑ": {"at 4° from b": 2.7, "at 4° from the normal to the bc plane": 12, "normal to the ab plane": "over 50"}, "electron_density_of_states_mass_mₑ": 6.4, "effective_density_of_conduction_states_at_300_K_per_cm3": 4.1e+20, "conduction_bottom_at": "Γ", "distance_to_the_next_conduction_band_eV": 0.02, "hole_mass_mₑ": 5.6, "hole_masses_by_direction_mₑ": {"along a": 1.9, "at 2° from the normal to the ac plane": "over 50", "normal to the ab plane": "over 50"}, "hole_density_of_states_mass_mₑ": 7.1, "effective_density_of_valence_states_at_300_K_per_cm3": 4.7e+20, "valence_top_at": "near k = (0.48, 0.17, −0.09)", "distance_to_the_next_valence_band_eV": 0.01}, "structure": {"cell": {"a": 4.724, "b": 7.22, "c": 18.086, "alpha": 88.13, "beta": 89.3, "gamma": 72.58}, "sites": [["C", "2i", 0.0149, 0.4218, 0.3161], ["C", "2i", 0.0972, 0.72, 0.707], ["C", "2i", 0.1511, 0.7951, 0.7777], ["C", "2i", 0.1612, 0.2517, 1.0035], ["C", "2i", 0.1964, 0.7373, 0.5811], ["C", "2i", 0.2165, 0.8103, 0.649], ["C", "2i", 0.2377, 0.0818, 0.8831], ["C", "2i", 0.3079, 0.2376, 0.9277], ["C", "2i", 0.3431, 0.9528, 0.6803], ["C", "2i", 0.396, 0.0504, 0.8103], ["H", "2i", -0.0005, 0.1138, 0.8732], ["H", "2i", 0.0807, 0.6984, 0.0006], ["H", "2i", 0.2206, 0.1106, 0.0327], ["H", "2i", 0.2255, 0.3527, 0.0385], ["H", "2i", 0.2355, 0.3775, 0.8974], ["H", "2i", 0.2998, 0.942, 0.9137], ["H", "2i", 0.4516, 0.7972, 0.0663], ["O", "2i", 0.0975, 0.7465, 0.8394], ["O", "2i", 0.4057, 0.8826, 0.2071], ["O", "2i", 0.4522, 0.0653, 0.6493], ["N", "2i", 0.3023, 0.9358, 0.759], ["S", "2i", 0.0274, 0.556, 0.5895], ["Br", "2i", 0.1852, 0.5853, 0.263], ["Br", "2i", 0.3324, 0.8003, 0.4899]], "relaxed_in": "r²SCAN+rVV10", "starting_structure": "a measured one from the Crystallography Open Database"}, "ground_state": {"method": "r²SCAN+rVV10", "program": "dft", "energy_above_hull_meV_per_atom": 297, "magnetic_order": "none"}, "notes_on_the_results": {"notes": ["Electrons, whose edge lies at Γ: 2.68 mₑ at 4° from b, 11.8 at 4° from the normal to the bc plane and 1200 normal to the ab plane, with a harmonic mean of 6.54. Their density-of-states mass, with all bands and valleys, is 6.44 mₑ. At the edge's own wavevector, the next band lies 0.13 eV higher. Among the states within 0.1 eV of the edge, that vertical distance falls to about 0.02 eV.", "Holes, whose edge lies at a point near k = (0.48, 0.17, −0.09): 1.95 mₑ along a, 51 at 2° from the normal to the ac plane and 520 normal to the ab plane, with a harmonic mean of 5.61. Their density-of-states mass, with all bands and valleys, is 7.09 mₑ. At the edge's own wavevector, the next band lies 0.06 eV lower. Among the states within 0.1 eV of the edge, that vertical distance falls to about 0.01 eV.", "HSE06 puts the conduction bottom near k = (0.05, 0, 0.45), so the electrons' masses may differ from these.", "The remaining notes are on the crystal's structure and ground state.", "Its volume ends 7% smaller than in the measured structure from which it began. The calculation leaves out thermal and zero-point expansion."], "on_the_method": {"known_error": "We have no test on crystals of molecules or on bands as narrow as its electrons' and holes', whose masses depend strongly on the functional, and whose real carriers often hop as small polarons."}}, "run_times": {"this_property": ["r²SCAN+rVV10 single point with band energies, 6 runs (48 atoms, 18 k-points): from 19 s (bands at 2 k-points) to 2.1 min (bands at 320 k-points) on 16 vCPUs, summing to 5.8 min.", "BoltzTraP2, band interpolation and Boltzmann transport (48 atoms, 8 bands, 327 irreducible k-points): 5 s on 4 vCPUs (Intel Xeon).", "Together these used 94 vCPU-minutes."]}}